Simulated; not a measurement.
{"formula": "C15H11N3O6", "space_group": "P-1", "property": "Bader charges", "method": {"name": "r²SCAN+rVV10, with Bader's analysis of the density", "program": "our DFT code", "known_error": "In our tests on over 100 crystals, our DFT code's and VASP's mean charges of an element differed by 0.01 e in the median, and by about 0.3 e at most, in perchlorates, where our DFT code's match a calculation with all the electrons."}, "notes": ["Sites are numbered by element in the order of the structure's list, and are given only where an element's atoms differ by 0.05 e or more.", "A Bader charge is not an oxidation state: in a salt it's usually smaller, and in an alloy it also counts how the atoms share the space.", "Our own script averages the atoms' charges, and gives any maximum of the density on a bond between two like atoms of a non-metal or metalloid to those atoms.", "The remaining notes are on the crystal's structure and ground state.", "In a crystal of molecules, the gap in r²SCAN+rVV10 was typically 35 to 45% narrower than by G₀W₀ in our tests."], "values": {"mean_charges_e": {"C": 0.37, "H": 0.25, "O": -0.99, "N": -0.78}, "charges_of_unlike_sites_e": {"C1": -0.02, "C2": -0.02, "C3": -0.01, "C4": 0.01, "C5": 0.39, "C6": 0.38, "C7": 0.19, "C8": 0.03, "C9": 1.12, "C10": 1.78, "C11": 0.02, "C12": 0.0, "C13": 1.7, "C14": -0.01, "C15": 0.01, "H1": 0.09, "H2": 0.11, "H3": 0.06, "H4": 0.1, "H5": 0.12, "H6": 0.58, "H7": 0.56, "H8": 0.66, "H9": 0.24, "H10": 0.12, "H11": 0.07, "O1": -0.49, "O2": -0.46, "O3": -1.26, "O4": -1.23, "O5": -1.28, "O6": -1.24, "N1": 0.42, "N2": -1.37, "N3": -1.37}, "mean_basin_volumes_Å3": {"C": 9.6, "H": 4.7, "O": 16.8, "N": 11.5}}, "structure": {"cell": {"a": 8.016, "b": 9.01, "c": 9.73, "alpha": 98.37, "beta": 93.82, "gamma": 97.32}, "sites": [["C", "2i", 0.0039, 0.4731, 0.1891], ["C", "2i", 0.013, 0.3183, 0.188], ["C", "2i", 0.0635, 0.7617, 0.7162], ["C", "2i", 0.0837, 0.4458, 0.7147], ["C", "2i", 0.1534, 0.6809, 0.6211], ["C", "2i", 0.1633, 0.5263, 0.6203], ["C", "2i", 0.2818, 0.026, 0.1129], ["C", "2i", 0.2985, 0.0525, 0.9781], ["C", "2i", 0.3063, 0.6037, 0.4516], ["C", "2i", 0.3354, 0.0919, 0.3739], ["C", "2i", 0.3492, 0.1301, 0.2296], ["C", "2i", 0.3828, 0.1913, 0.957], ["C", "2i", 0.3966, 0.2274, 0.8131], ["C", "2i", 0.4363, 0.2667, 0.2056], ["C", "2i", 0.4528, 0.2979, 0.0713], ["H", "2i", 0.0691, 0.5319, 0.1146], ["H", "2i", 0.0539, 0.8803, 0.7152], ["H", "2i", 0.0824, 0.2604, 0.1099], ["H", "2i", 0.0883, 0.326, 0.7136], ["H", "2i", 0.2447, 0.9677, 0.8908], ["H", "2i", 0.2677, 0.8297, 0.4835], ["H", "2i", 0.2927, 0.3753, 0.4848], ["H", "2i", 0.3439, 0.1464, 0.6195], ["H", "2i", 0.3838, 0.6062, 0.3646], ["H", "2i", 0.4792, 0.5953, 0.9446], ["H", "2i", 0.4925, 0.3494, 0.2939], ["O", "2i", 0.0395, 0.8919, 0.1724], ["O", "2i", 0.2305, 0.7655, 0.0851], ["O", "2i", 0.3176, 0.9552, 0.3848], ["O", "2i", 0.3335, 0.1135, 0.7149], ["O", "2i", 0.3455, 0.2012, 0.474], ["O", "2i", 0.4576, 0.3519, 0.7904], ["N", "2i", 0.1777, 0.8831, 0.1274], ["N", "2i", 0.2452, 0.7236, 0.5147], ["N", "2i", 0.2604, 0.4834, 0.5126]], "relaxed_in": "r²SCAN+rVV10", "starting_structure": "a measured one from the Crystallography Open Database"}, "ground_state": {"method": "r²SCAN+rVV10", "program": "our DFT code", "energy_above_hull_meV_per_atom": 289, "magnetic_order": "none"}, "notes_on_the_results": {"notes": ["The basins leave out 4% of the cell, where the density is under 0.001 electrons per bohr³.", "The remaining notes are on the crystal's structure and ground state.", "Its volume ends 6% smaller than in the measured structure from which it began. The calculation leaves out thermal and zero-point expansion."]}, "run_times": {"this_property": ["Our DFT code, r²SCAN+rVV10 single point with Bader charges (70 atoms, 60 k-points): 31 s on 16 vCPUs (AMD EPYC)."]}}